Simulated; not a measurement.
{"formula": "Pd3CuZn2", "space_group": "P4/mmm", "property": "relaxed structure and formation energy", "method": {"name": "r²SCAN", "program": "dft", "known_error": "On alloys and other crystals with few anions or none in our tests, it missed measured formation enthalpies by 0.05 eV per atom and volumes by 1.5% on average. Its competing phases and elements may have used any of our builds. Put on one zero, their energies agreed within 0.13 meV per atom in nine of ten, but about one magnetic run in fifty ended in another state."}, "notes": ["DFT took every step of the relaxation. No distortion of lower symmetry was looked for, except any that an order of spins or orbitals brings, so the crystal may be unstable against one.", "The hull is built from a list of measured and predicted phases of these elements, in the same method. Most of those were relaxed by a learned potential and then loosely by DFT, which in a few left the potential's cell as it was.", "In our tests the cohesive energies of 22 transition metals missed by 0.4 eV per atom on average, and a compound carries its elements' errors in proportion.", "The states at the Fermi level are averaged over about 0.1 eV.", "A label such as Pd1 counts that element's sites, in the structure's order.", "The formation energy is relative to fcc Pd (ferromagnetic in r²SCAN, unlike the real metal; the moments lower that metal by about 10 meV per Pd atom), fcc Cu and hcp Zn."], "caution": "Some of these results are doubtful; see the notes after them.", "structure": {"cell": {"a": 2.957, "c": 9.368}, "sites": [["Pd", "1a", 0, 0, 0], ["Pd", "2g", 0, 0, 0.3343], ["Cu", "1d", 0.5, 0.5, 0.5], ["Zn", "2h", 0.5, 0.5, 0.1717]], "relaxed_in": "r²SCAN", "before_relaxation": {"source": "a calculated one from the Alexandria database", "space_group": "P4/mmm", "cell": {"a": 2.95, "c": 9.813}, "sites": [["Pd", "1a", 0, 0, 0], ["Pd", "2g", 0, 0, 0.3348], ["Cu", "1d", 0.5, 0.5, 0.5], ["Zn", "2h", 0.5, 0.5, 0.1705]]}}, "values": {"formation_energy_eV_per_atom": -0.466, "energy_above_hull_meV_per_atom": 13, "cohesive_energy_eV_per_atom": 3.66, "band_gap_eV": 0.0, "states_at_fermi_level_per_eV_per_atom": 0.24, "unenhanced_sommerfeld_coefficient_mJ_per_K2_per_mol_of_atoms": 0.57, "density_g_per_cm3": 10.41, "volume_Å3_per_atom": 13.65, "magnetic_order": "none", "dimensions_of_bonding": 3, "is_polar": false, "nearest_neighbours_Å": {"Pd–Zn": 2.59, "Pd–Cu": 2.6}, "neighbours": {"Pd1": "8 Zn at 2.64 Å and 4 Pd at 2.96 Å", "Pd2": "4 Zn at 2.59 Å, 4 Cu at 2.60 Å and 4 Pd at 2.96 Å", "Cu": "8 Pd at 2.60 Å and 4 Cu at 2.96 Å", "Zn": "8 Pd (4 at 2.59 and 4 at 2.64 Å) and 4 Zn at 2.96 Å"}, "shortest_distances_of_other_pairs_Å": {"Cu–Zn": 3.08}, "lowest_mixture_of_other_formulas": [{"formula": "Pd2CuZn", "space_group": "Fm-3m", "share_of_atoms": 0.667, "formation_energy_eV_per_atom": -0.421, "structure_is_from": "the Materials Project"}, {"formula": "PdZn", "space_group": "P4/mmm", "share_of_atoms": 0.333, "formation_energy_eV_per_atom": -0.596, "structure_is_from": "the Materials Project"}], "energy_above_that_mixture_meV_per_atom": 13, "lower_form_from_a_second_start": {"space_group": "P4/mmm", "cell": {"a": 3.034, "c": 8.891}, "sites": [["Pd", "1a", 0, 0, 0], ["Pd", "2g", 0, 0, 0.3347], ["Cu", "1d", 0.5, 0.5, 0.5], ["Zn", "2h", 0.5, 0.5, 0.1721]]}}, "notes_on_the_results": {"notes": ["Started from a learned potential's guess instead, DFT relaxes the crystal into another form, with space group P4/mmm and 13.64 Å³ per atom, which is 4 meV per atom lower.", "Neighbours in that form: Pd1 has 8 Zn at 2.64 Å and 6 Pd (2 at 2.98 and 4 at 3.03 Å). Pd2 has 4 Zn at 2.59 Å, 4 Cu at 2.60 Å and 6 Pd (1 at 2.94, 1 at 2.98 and 4 at 3.03 Å). Cu has 8 Pd at 2.60 Å, 2 Zn at 2.92 Å and 4 Cu at 3.03 Å. Zn has 8 Pd (4 at 2.59 and 4 at 2.64 Å), 1 Cu at 2.92 Å and 5 Zn (4 at 3.03 and 1 at 3.06 Å).", "The other values and the later notes are of the crystal, and not of that form.", "Another structure of this formula, one from Alexandria in space group Cmmm, lies 5 meV per atom below the crystal, which counts as a tie, and has nearly the same volume.", "No lower state came from starting with parallel spins."]}, "run_times": {"relaxation_and_ground_state": ["The learned potential PET-MAD, first guess at the structure, which DFT may not use (6 atoms): 13 s on 4 vCPUs (AMD EPYC).", "r²SCAN single point, 10 runs (6 atoms): from 6 s (384 k-points, light settings) to 12 s (1,152 k-points) on 4 vCPUs (AMD EPYC), summing to 99 s.", "r²SCAN relaxation, 3 runs (6 atoms): from 10 s (243 k-points, 5 steps) to 18 s (432 k-points, 5 steps) on 4 vCPUs (AMD EPYC), summing to 45 s.", "r²SCAN relaxation (6 atoms, 1,024 k-points, 5 steps): 8 s on 16 vCPUs (AMD EPYC).", "r²SCAN single point with band energies (6 atoms, 588 k-points, bands at 247 k-points): 18 s on 4 vCPUs (AMD EPYC).", "Together these used 14 vCPU-minutes."]}}